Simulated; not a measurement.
{"formula": "TiCr3Al2C2", "space_group": "P3m1", "property": "plasma frequency and Fermi velocity", "method": {"name": "r²SCAN", "program": "The DFT code and BoltzTraP2 26.3.1", "known_error": "In our tests on 28 metals, its plasma frequencies missed the measured ones by 13% in the median and were mostly too high, most of all in the magnets Fe and FeSn, at 1.7 and 2.6 times the measured."}, "notes": ["BoltzTraP2 interpolated the bands from 759 irreducible k-points. The sums over the Fermi surface are at 300 K, without spin–orbit coupling, averaged over magnetic domains. The plasma frequency is Drude's, unscreened. All electrons are taken to have one mean free path λ, which isn't calculated. Correlations that make electrons heavier are left out.", "These are the figures of the magnetic order that is given, and can change much with that order.", "The remaining notes are on the crystal's structure and ground state.", "r²SCAN puts the magnetic metals Cr, Fe and Co too low in energy beside many of their compounds, so one that has been made can seem unstable, most of all where that element is among its competing phases.", "r²SCAN can give a metal moments that are too large, or that the real one lacks, and can choose the wrong order."], "caution": "The crystal's structure or ground state is in some doubt; see the notes after the results.", "structure": {"cell": {"a": 2.902, "c": 13.006}, "sites": [["Ti", "1a", 0, 0, 0], ["Cr", "1a", 0, 0, 0.3355], ["Cr", "1b", "1/3", "2/3", 0.5004], ["Cr", "1b", "1/3", "2/3", 0.8244], ["Al", "1a", 0, 0, 0.6615], ["Al", "1b", "1/3", "2/3", 0.1765], ["C", "1c", "2/3", "1/3", 0.4169], ["C", "1c", "2/3", "1/3", 0.9054]], "relaxed_in": "r²SCAN", "starting_structure": "a calculated one from the Materials Project"}, "values": {"plasma_frequency_eV": 2.31, "rms_fermi_velocity_1e5_m_per_s": 2.54, "resistivity_times_mean_free_path_1e-16_ohm_m2": 25.3, "lowest_plasma_frequency_eV": 0.64, "highest_plasma_frequency_eV": 2.79, "resistivity_times_mean_free_path_along_best_axis_1e-16_ohm_m2": 17.5, "resistivity_times_mean_free_path_along_worst_axis_1e-16_ohm_m2": 255}, "ground_state": {"method": "r²SCAN", "program": "dft", "energy_above_hull_meV_per_atom": 96, "magnetic_order": "antiferromagnetic"}, "notes_on_the_results": {"notes": ["The plasma frequency is 2.79 eV in the ab plane and 0.64 along c, with a root mean square of 2.31. On their own k-mesh, these sums have 0.37 states per eV and atom at the Fermi level.", "The resistivity times λ is 17.5 × 10⁻¹⁶ Ω m² in the ab plane and 255 along c, with a harmonic mean of 25.3.", "The remaining notes are on the crystal's structure and ground state.", "In its magnetic order, a distortion strains the crystal by up to 0.6% and shifts atoms by up to 0.03 Å, which is averaged out in the structure that is given."]}, "run_times": {"this_property": ["r²SCAN single point with band energies, 6 runs (16 atoms, 440 k-points, spin-polarised): from 36 s (bands at 112 k-points) to 81 s (bands at 320 k-points) on 16 vCPUs (AMD EPYC), summing to 5.7 min.", "BoltzTraP2, band interpolation and Boltzmann transport, 3 runs (16 atoms, 16 bands): from 7 s (112 irreducible k-points) to 8 s (759 irreducible k-points) on 4 vCPUs (AMD EPYC), summing to 22 s.", "Together these used 92 vCPU-minutes."]}}